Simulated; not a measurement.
{"film": "WSi2", "face": "tetragonal WSi₂(112)", "precursor": "W((CH3)3CN)2(N(CH3)2)2", "co_reactants": ["Si3H8"], "about": "A calculated cycle of thermal atomic layer deposition (ALD), in growth on one face of the film itself, so it says nothing of nucleation on another material. Its values are calculated, and use a measurement only where they say so. The precursor and the process may never have been tried, and volatility wasn't calculated. * marks an adsorbed species, (g) a gas and (s) a solid. Formulas show which atoms are joined, and no multiple bonds.", "caveat": "In rev-vdW-DF2's tests of this slab with Cl, CO and an adatom, a finer k-mesh than the energies' moved an energy of adsorption by up to 0.005 eV (0.3%), a wider cell (where the site was the same) by 0.04 eV (2.4%), and more held layers by 0.09 eV (5.5%), where the percentages are of those energies' mean size. Its outer atoms shift off their symmetric places, in patterns that lie within 0.02 eV a cell of one another. The film is taken to be this form of the crystal, though it may grow in another, or be amorphous.", "series": ["Thermal ALD on tetragonal WSi₂(112) with Si3H8, in which the metal's precursor changes", "Thermal ALD on tetragonal WSi₂(112) from W((CH3)3CN)2(N(CH3)2)2, in which the co-reactant changes", "Thermal ALD from W((CH3)3CN)2(N(CH3)2)2 and Si3H8, in which the film or its face changes"], "conditions": "W((CH3)3CN)2(N(CH3)2)2 at 10 Pa for 2 s, then Si3H8 at 100 Pa for 10 s, each followed by 5 s in vacuum.", "method": {"slab": "The slab was cut from the crystal at rev-vdW-DF2's lattice (a = 3.226, c = 7.858 Å), and is 8.4 Å thick, with its lowest 57% of atoms held and Si outermost. In rev-vdW-DF2 it had the lowest surface energy of 19 endings of 9 low-index faces that aren't polar, each in its smallest cell, at chemical potentials midway between those of the film's equilibria with its two neighbouring solids.", "dft": "Plane-wave PAW DFT in our DFT code. Each adsorbed fragment and each step was calculated alone on a slab about 11 to 14 Å wide. Learned potentials proposed poses and paths, and rev-vdW-DF2 gave the structures and the adsorbates' harmonic vibrations. r²SCAN+rVV10, optB88-vdW and RPBE are single points on those. optB88-vdW is close kin to rev-vdW-DF2, so their agreement shows little. RPBE has no dispersion, and can leave a molecule unbound on those structures, which acts as a false barrier to its landing, so its kinetics means little for bulky precursors.", "network": "The steps were listed by rule: the loss of each ligand, the scissions of small fragments, chosen transfers of H and of ligands, and the ways to volatile products. A step outside that list may be faster. A metal complex or silane that any of our cycles doses is taken only in the pose in which it lands, even where a step makes it on the face. Some have a form that is lower by 0.2 to about 2 eV, so such a step can be far too slow. A larger ligand breaks down only by the one or two routes that a rough search with the learned potential PET-MAD found easiest, and takes H in one order. That choice matters: for one Ru precursor, adding other cycles' carbon fragments cut the growth 7 to 600 times, and the precursor's own deposition thousands of times.", "rates": "Harmonic transition-state theory, on the adsorbates' own modes less a saddle's lowest, with those under 50 cm⁻¹ raised to that, and ideal gases with their full entropy. There's no tunnelling, and equivalent paths count once. Diffusion and a molecule's landing in its adsorbed state are assumed to have no barrier. An atom joins or leaves a solid, with no barrier, as a bare adatom. On a flat face a lone one usually lies well above the solid, so the last ligand may leave more easily at a real step or island. A metal atom can also do so with one of the face's O, as at a kink, and in a further run with one halogen. Either can give etching, which may or may not be real. Where DFT's layers of a compound film's own elements, or of Al or Zn, gather into islands, atoms also pass straight between those and the solids, which can speed etching as well as growth, though a step's values are a lone adatom's. Other atoms first have to leave theirs.", "simulation": "Our own mean-field rate equations, with 15 sites a nm² and nothing fitted to measurements, ran from the clean face for up to 100 cycles. Residues can go on building up for thousands, so even a growth that isn't marked as still changing may later fall, or stop. By-products never return, one with a metal, Si or B but no C or H leaves no faster than its vapour pressure in that functional allows (where it isn't also a reactant, and the calculated solids and 100 Pa of O2 can make it up; RPBE's is often many powers of ten above the others', and can give false etching), and the face keeps its structure. In a cycle, residues stay on top and block the face, and a solid that their chemical potentials favour is only noted. The precursor was also run by itself, on the steps that all its cycles on this face share, and once more with its metal's carbides, nitrides, oxides and phosphides free to grow and one atomic layer of the film within reach. Any carbon of its own can also become graphite, with no barrier, in a third such run, and in no other. In those three its own O, and its N except on a nitride, are crowded as its other fragments are. No other solid has a surface of its own, so the model can miss the growth of an oxide that ends a real window. The cycles ended sooner only where they repeated exactly, or were very slow to integrate. Any others are marked as still changing if their deposit varied by over 5% plus 0.005 atoms a nm² in the last 30, unless they swing. A swing's mean can depend on the time steps. The metal and each calculated compound of the film's two elements can grow, with no barrier to nucleation or to mixing, though a bare metal atom reaches a compound only through its pure solid, and one atomic layer of the earlier film can react in each cycle, or in the whole of a reactant's run by itself. Many windows rest on that depth. Si or B that nothing takes up stays adsorbed, so its dose limits itself by assumption. Bare foreign adatoms that are under 1e-20 a site name no solid, unless the face also holds islands of them, or bare carbon chains.", "crowding": "A fragment's binding weakens as in DFT's layers of it, or of one with the same two or more atoms other than H, and steeply beyond the densest, which a small cell can make too sharp for a large ligand. Any other, and NH3, is raised by the layer's spreading pressure times its van der Waals footprint, and if it's volatile by at most its binding. Any attraction in DFT's layers is left out, unless single atoms gather into islands. A gas with a calculated vapour pressure counts as volatile above 1e-4 Pa, a sharp switch that can itself start or stop the growth. Only this cycle's own layers lend their curves, so another cycle on this face may crowd the same fragment differently. A molecule that may lie on top of the layer takes almost no room, so one that evaporates slowly can pile up past a layer. A metal complex's saddle is raised as its reactants are, and any other by the mean of its two sides. There are no hydrogen bonds between unlike species, so NH3 and H2O are hindered too much. In 5678 of our rev-vdW-DF2 calculations of a fragment or a saddle in a layer of another, made after this rule was chosen, the mean rise was 0.52 eV, and 0.80 eV by this rule, whose mean error was 0.50 eV (77% of the rises' mean size). 40% of those layers were of O, CO, Cl or F, and 75% on pure metals. A full layer can jam, since a step's products need their whole size in it, which can give a false lack of growth. Growth can be very sensitive to those sizes: making one residue 7% smaller cut one cycle's a hundredfold, and giving fragments that differ only in H their own sizes, in place of one, moved some onsets by over 200 K, in several functionals alike. The model also assumes that H crowds only H, that bare metal atoms crowd only each other, that a co-reactant's own O, N, halogen, Si, B, Al or Zn species crowd only each other (but for O beside a halide or oxide precursor), and that all the rest crowd each other. In DFT's layers those groups do crowd each other. The assumption stands in for a real layer's defects and for reactions on top of it, so the groups' amounts can add up to more than a real face holds. One further run has a single group. Where a layer was calculated in two cells, and its lone fragment binds more strongly in the wider one than in the narrower, that gain is left out, as is any smaller repulsion."}, "checks_against_measurements": ["This model missed our pass mark against published processes (70% of each outcome right, and temperatures within 50 K, better than guessing their median and 75% in order). So did an earlier version, whose cases guided its changes. It ran at its own doses, on flat faces, and is fitted to no case, but wasn't built blind to any. Growth counted, self-limited or not, at any temperature that the paper tried, unless one foreign solid stayed favoured. The figures are rev-vdW-DF2's. Its new cases are too few for a pass. Of 6 processes that grew the metal, it grew it in 3, but all of those are just old cases with one more dose. In 6 that grew an oxide or a nitride, it grew no metal, but nothing else either. For 7 precursors, its temperatures of decomposition were a mean 219 K from the published ones (42% of the absolute temperature; +162 K with its sign), or 120 K (23%; +40 K) if their carbon can become graphite, against 85 K for guessing their median. Many of the published ones are only upper bounds, and one is disputed. On the old cases, which are no test of the changes, it grew the metal in 19 of the 24 that did (RPBE in 4, and rev-vdW-DF2 in 2 if every adsorbate crowds every other), and wrongly in 3 of the 11 that didn't. It was off by 78 K (16%; +58 K) in 18 lowest reported temperatures of growth, against 47 K for guessing, and by 267 K (50%; +255 K) in 8 of decomposition, or 126 K (24%; +37 K) with graphite, against 86 K. Temperatures outside 50 to 650 °C count as those ends, and without graphite 9 of the 15 precursors didn't decompose below 650 °C. Most of the processes that grew the metal burn the ligands of Ru, Rh or Ir, and none confirms the model's growth from a chloride, or of a silicide or an aluminide.", "Against the tabulated enthalpies of 26 whole reactions of 12 precursors (halides, carbonyls and RuO₄), for each molecule of precursor, the mean absolute error was 1.57 eV (47% of the mean size) in rev-vdW-DF2, 1.59 (47%) in r²SCAN+rVV10, 1.94 (57%) in optB88-vdW and 1.76 (52%) in RPBE. Every one was too far uphill in every method, so the methods' spread doesn't show this error. VASP repeated three of them in all but RPBE, and was a further 0.05 to 0.36 eV uphill (2% to 13% of the error). In rev-vdW-DF2, 93 differences between them of over 0.3 eV (5.1 on average) were 15% off, and 95% had the right sign. So rev-vdW-DF2 missed our pass mark (0.5 eV and 15%). For 3 that burn two precursors' ligands, the mean absolute error was 5.53 eV (8.9% of the mean size) in rev-vdW-DF2, 4.46 (7.1%) in r²SCAN+rVV10, 5.67 (9.1%) in optB88-vdW and 4.88 (7.8%) in RPBE. So rev-vdW-DF2 missed our pass mark (the same).", "Against 15 barriers of small molecules on Ru, Rh, Ir and NiAl, derived from measurements (three are those of functionals that match molecular beams, one of them RPBE), the mean absolute error was 0.41 eV (46% of the mean size) in rev-vdW-DF2, 0.50 (55%) in r²SCAN+rVV10, 0.35 (39%) in optB88-vdW and 0.16 (18%) in RPBE. On average rev-vdW-DF2 put the 7 from the gas 0.56 eV (77%) too low, the 5 splittings on the surface 0.29 eV (31%) too low and the 3 recombinations 0.28 eV (22%) too high. In rev-vdW-DF2, 29 differences between them of over 0.2 eV (0.87 on average) were 58% off, and 86% had the right sign. So rev-vdW-DF2 missed our pass mark (0.2 eV and 25%, with differences under 50% off and 85% right in sign). RPBE met it. Trends between faces are barely tested. No measured case had a halogen, a precursor or a large ligand, or was on Mo or a silicide.", "Against 9 binding energies of H, O and small molecules on Ru, Rh and Ir, derived from measurements, the mean absolute error was 0.33 eV (29% of the mean size) in rev-vdW-DF2, 0.49 (43%) in r²SCAN+rVV10, 0.33 (29%) in optB88-vdW and 0.29 (25%) in RPBE. In rev-vdW-DF2, all of them were too strong. RPBE's error is mostly that of NH₃ and two alkanes, which it binds too weakly or not at all. In rev-vdW-DF2, 7 differences between them of over 0.2 eV (0.61 on average) were 25% off, and 100% had the right sign. So rev-vdW-DF2 missed our pass mark (0.2 eV and 25%, with differences under 50% off and 85% right in sign). Trends between faces are barely tested. No measured case had a halogen, a precursor or a large ligand, or was on Mo or a compound."], "this_network": {"fragments": 86, "steps": {"with a saddle": 125, "with no saddle on their lowest proposed path": 5, "with an estimated top": 2, "left out for want of a value": 1}, "layers": 17, "left_out": ["W((CH3)3CN)2(N(CH3)2)2* + H* → W((CH3)3CN)2(N(CH3)2)* + HN(CH3)2*"]}, "how_steps_are_given": "Each functional's list is the reaction energy and the barrier (electronic, in eV), and log10 of the rate constant per second at 200, 300 and 400 °C. All are for the bare face, and count from reactants that lie apart, so crowding changes them. A rate is the constant times each reactant's coverage, and a landing's is for one site at its dose's pressure. The bonds and the prefactor are rev-vdW-DF2's, and the prefactor goes with the electronic barrier at 300 °C. The lists of fastest steps rank only scissions, chosen transfers and desorption, and not additions or most other reverse steps, which may be faster.", "cycle": {"simulation": "rev-vdW-DF2's at 400 °C", "outcome": "no growth of WSi2, with solid Si3N4 favoured", "route": "A closed route for one unit of film, which doesn't run at any useful rate. It's pieced together from the commonest steps in any of that simulation's cycles, with a preference for taking up a co-reactant and for ordinary by-products.", "net": {"reaction": "W((CH3)3CN)2(N(CH3)2)2(g) + 2/3 Si3H8(g) → WSi2(s) + 2 CH3C(CH2)CH3(g) + 2 CH3NCH2(g) + 5/3 H2(g) + 2 NH3(g)", "electronic energy, and free energy at 200, 300 and 400 °C with each gas at 1 bar, in eV": {"rev-vdW-DF2": [1.24, -3.03, -3.86, -4.69], "r²SCAN+rVV10": [1.3, -2.96, -3.79, -4.62], "optB88-vdW": [1.89, -2.37, -3.2, -4.03], "RPBE": [0.32, -3.94, -4.77, -5.6]}, "agreement": "The functionals agree on the sign at 300 °C, where they differ by up to 1.57 eV, or 40% of its mean size.", "by_other_methods": {"about": "Enthalpy at 298 K, partly from measurement. The gases and the solid's free atoms are in each method, in Gaussians, with rev-vdW-DF2's vibrations. The atoms condense by their elements' measured enthalpies of sublimation (CRC Handbook, 2000), and a compound forms from its elements in rev-vdW-DF2. It has no spin–orbit coupling, whose lowering of a heavy atom would put deposition further downhill. No rate or simulation uses it. Against the tabulated enthalpies of 12 reductions of gaseous halides and oxides by H₂, the mean absolute error was 0.46 eV (20% of the mean size) in ωB97M-V, 0.55 (23%) in ωB97M(2) and 0.35 (15%) in CCSD(T). So ωB97M-V missed our pass mark (0.5 eV and 15%). On the 26 reactions by which the slabs' methods were checked, the mean absolute error was 0.72 eV (21% of the mean size) in ωB97M-V, 0.85 (25%) in ωB97M(2) and 0.32 (9.4%) in CCSD(T). On the 3 that burn ligands, the mean absolute error was 1.68 eV (2.7% of the mean size) in ωB97M-V, 1.68 (2.7%) in ωB97M(2) and 0.32 (2.1%) in CCSD(T) (on the 1 that gave a value). No scored case had Rh or Ir.", "enthalpy_at_25_°C_eV": {"ωB97M-V": 0.18, "ωB97M(2)": 1.22}}}, "doses": [{"dose": "W((CH3)3CN)2(N(CH3)2)2", "sum": "W((CH3)3CN)2(N(CH3)2)2(g) + 2 Si* → WSi2(s) + 2 CH3C(CH2)CH3(g) + 2 CH3NCH2(g) + 5/3 H2(g) + 2/3 H* + 2 N*", "steps": [{"step": "W((CH3)3CN)2(N(CH3)2)2(g) → W((CH3)3CN)2(N(CH3)2)2*", "rev-vdW-DF2": [-3.12, 0.0, 3.6, 3.6, 3.5], "r²SCAN+rVV10": [-3.61, 0.0, 3.6, 3.6, 3.5], "optB88-vdW": [-3.26, 0.0, 3.6, 3.6, 3.5], "RPBE": [-0.03, 0.0, -7.6, -7.3, -7.2]}, {"step": "W((CH3)3CN)2(N(CH3)2)2* → W((CH3)3CN)2(N(CH3)2)* + N(CH3)2*", "rev-vdW-DF2": [-1.16, 0.34, 9.9, 10.5, 10.9], "r²SCAN+rVV10": [-1.18, 0.41, 9.1, 9.8, 10.4], "optB88-vdW": [-1.04, 0.29, 10.4, 10.9, 11.3], "RPBE": [-1.46, 0.21, 11.2, 11.6, 11.8], "bonds_at_the_saddle": "W–N 3.56 Å", "log10_prefactor": 13.5}, {"step": "W((CH3)3CN)2(N(CH3)2)* → W((CH3)3CN)2* + N(CH3)2*", "rev-vdW-DF2": [-0.6, 0.32, 10.7, 11.2, 11.6], "r²SCAN+rVV10": [-0.65, 0.4, 9.8, 10.5, 11.0], "optB88-vdW": [-0.68, 0.31, 10.8, 11.3, 11.7], "RPBE": [-1.02, 0.16, 12.4, 12.6, 12.8], "bonds_at_the_saddle": "W–N 2.91 Å", "log10_prefactor": 14.0}, {"step": "W((CH3)3CN)2* → W(CH3C(CH2)(CH3)N)((CH3)3CN)* + H*", "rev-vdW-DF2": [-0.76, 1.51, -1.8, 0.7, 2.5], "r²SCAN+rVV10": [-0.84, 1.53, -2.1, 0.5, 2.3], "optB88-vdW": [-0.66, 1.71, -3.9, -1.0, 1.0], "RPBE": [-0.75, 1.61, -2.9, -0.2, 1.8], "bonds_at_the_saddle": "C–H 1.50 Å", "log10_prefactor": 14.0}, {"step": "W(CH3C(CH2)(CH3)N)((CH3)3CN)* → W((CH3)3CN)* + CH3C(CH2)(CH3)N*", "rev-vdW-DF2": [0.2, 1.7, -5.0, -1.9, 0.3], "r²SCAN+rVV10": [0.21, 1.74, -5.5, -2.3, 0.0], "optB88-vdW": [0.23, 1.69, -5.0, -1.8, 0.4], "RPBE": [-0.01, 1.73, -5.4, -2.2, 0.0], "bonds_at_the_saddle": "W–N 3.06 Å", "log10_prefactor": 13.0}, {"step": "W((CH3)3CN)* → W* + (CH3)3CN*", "note": "Its lowest proposed path had no saddle. Any further barrier is the height of a pose on that path over the lowest one.", "rev-vdW-DF2": [0.88, -1.9, 0.7, 2.4], "r²SCAN+rVV10": [0.94, 1.33, -1.6, 0.9, 2.6], "optB88-vdW": [0.88, 1.33, -1.6, 0.9, 2.7], "RPBE": [1.71, 2.06, -9.4, -5.6, -2.8], "log10_prefactor": 12.6}, {"step": "CH3C(CH2)(CH3)N* → CH3C(CH2)CH3* + N*", "rev-vdW-DF2": [0.11, 0.71, 7.0, 8.3, 9.1], "r²SCAN+rVV10": [0.12, 0.78, 6.3, 7.7, 8.6], "optB88-vdW": [0.07, 0.65, 7.7, 8.8, 9.6], "RPBE": [-0.02, 0.47, 9.5, 10.3, 10.9], "bonds_at_the_saddle": "C–N 2.64 Å", "log10_prefactor": 14.5}, {"step": "(CH3)3CN* → CH3C(CH3)CH3* + N*", "rev-vdW-DF2": [-0.66, -0.2, 2.4, 4.2], "r²SCAN+rVV10": [-0.71, 1.48, -0.4, 2.3, 4.1], "optB88-vdW": [-0.72, 1.38, 0.7, 3.2, 4.9], "RPBE": [-0.87, 1.05, 4.2, 6.0, 7.3], "bonds_at_the_saddle": "C–N 2.89 Å", "log10_prefactor": 15.3}, {"step": "CH3C(CH3)CH3* → CH3C(CH2)CH3* + H*", "rev-vdW-DF2": [0.25, 1.76, -5.0, -2.0, 0.2], "r²SCAN+rVV10": [0.17, 1.85, -5.9, -2.7, -0.5], "optB88-vdW": [0.28, 1.87, -6.1, -2.9, -0.6], "RPBE": [0.34, 1.98, -7.3, -3.9, -1.5], "bonds_at_the_saddle": "C–H 1.65 Å", "log10_prefactor": 13.6}, {"step": "CH3C(CH2)CH3* → CH3C(CH2)CH3(g)", "times": "2", "rev-vdW-DF2": [1.26, 1.26, 5.3, 7.4, 9.0], "r²SCAN+rVV10": [1.43, 1.43, 3.5, 6.0, 7.7], "optB88-vdW": [1.26, 1.26, 5.2, 7.4, 8.9], "RPBE": [0.29, 0.29, 13.0, 13.1, 13.1], "log10_prefactor": 18.5}, {"step": "N(CH3)2* → CH3NCH2* + H*", "times": "2", "rev-vdW-DF2": [0.25, 1.16, 1.3, 3.2, 4.6], "r²SCAN+rVV10": [0.22, 1.2, 0.9, 2.9, 4.3], "optB88-vdW": [0.2, 1.19, 1.0, 3.0, 4.3], "RPBE": [0.4, 1.34, -0.6, 1.6, 3.2], "bonds_at_the_saddle": "C–H 1.75 Å", "log10_prefactor": 13.4}, {"step": "CH3NCH2* → CH3NCH2(g)", "times": "2", "rev-vdW-DF2": [1.72, 1.72, 0.4, 3.4, 5.5], "r²SCAN+rVV10": [1.87, 1.87, -1.3, 2.0, 4.3], "optB88-vdW": [1.79, 1.79, -0.3, 2.8, 5.0], "RPBE": [0.93, 0.93, 8.8, 10.3, 11.4], "log10_prefactor": 18.5}, {"step": "2 H* → H2*", "times": "5/3", "rev-vdW-DF2": [1.08, 1.73, -4.5, -1.4, 0.8], "r²SCAN+rVV10": [1.31, 1.92, -6.5, -3.0, -0.6], "optB88-vdW": [1.08, 1.8, -5.2, -2.0, 0.3], "RPBE": [1.06, 1.8, -5.1, -1.9, 0.3], "bonds_at_the_saddle": "H–H 0.95 Å", "log10_prefactor": 13.8}, {"step": "H2* → H2(g)", "times": "5/3", "rev-vdW-DF2": [0.06, 0.06, 11.3, 11.2, 11.2], "r²SCAN+rVV10": [0.06, 0.06, 11.4, 11.3, 11.2], "optB88-vdW": [0.08, 0.08, 11.1, 11.1, 11.1], "RPBE": [-0.02, 0.0, 12.2, 12.0, 11.8], "log10_prefactor": 11.8}, {"step": "W* → W(s)", "reaction_energy_eV": {"rev-vdW-DF2": -1.45, "r²SCAN+rVV10": -1.53, "optB88-vdW": -1.44, "RPBE": -1.31}}, {"step": "5/3 W(s) + Si* → 1/3 W5Si3(s)", "times": "3/5", "reaction_energy_eV": {"rev-vdW-DF2": -0.44, "r²SCAN+rVV10": -0.57, "optB88-vdW": -0.39, "RPBE": -0.45}}, {"step": "1/7 W5Si3(s) + Si* → 5/7 WSi2(s)", "times": "7/5", "reaction_energy_eV": {"rev-vdW-DF2": -0.55, "r²SCAN+rVV10": -0.64, "optB88-vdW": -0.51, "RPBE": -0.54}}]}, {"dose": "Si3H8", "sum": "2/3 Si3H8(g) + 2/3 H* + 2 N* → 2 NH3(g) + 2 Si*", "steps": [{"step": "Si3H8(g) → Si3H8*", "times": "2/3", "rev-vdW-DF2": [-0.54, 0.0, 4.9, 4.9, 4.8], "r²SCAN+rVV10": [-0.52, 0.0, 4.9, 4.9, 4.8], "optB88-vdW": [-0.64, 0.0, 4.9, 4.9, 4.8], "RPBE": [0.28, 0.28, -2.0, -1.3, -0.7]}, {"step": "Si3H8* → SiH3SiHSiH3* + H*", "times": "2/3", "rev-vdW-DF2": [-1.32, 0.31, 9.5, 9.9, 10.3], "r²SCAN+rVV10": [-1.5, 0.32, 9.4, 9.9, 10.2], "optB88-vdW": [-1.3, 0.39, 8.6, 9.2, 9.6], "RPBE": [-1.31, 0.42, 8.3, 8.9, 9.4], "bonds_at_the_saddle": "Si–H 1.63 Å", "log10_prefactor": 12.7}, {"step": "SiH3SiHSiH3* → SiH3SiH* + SiH3*", "times": "2/3", "note": "Its lowest proposed path had no saddle. Any further barrier is the height of a pose on that path over the lowest one.", "rev-vdW-DF2": [-0.53, 8.1, 8.8, 9.2], "r²SCAN+rVV10": [-0.66, 0.4, 7.9, 8.6, 9.1], "optB88-vdW": [-0.45, 0.53, 6.5, 7.4, 8.1], "RPBE": [-0.46, 0.58, 6.0, 7.0, 7.8], "log10_prefactor": 12.1}, {"step": "SiH3SiH* → SiH3* + SiH*", "times": "2/3", "rev-vdW-DF2": [-0.3, 0.63, 6.2, 7.4, 8.1], "r²SCAN+rVV10": [-0.36, 0.73, 5.1, 6.4, 7.3], "optB88-vdW": [-0.3, 0.69, 5.6, 6.8, 7.7], "RPBE": [-0.33, 0.64, 6.1, 7.2, 8.0], "bonds_at_the_saddle": "Si–Si 2.60 Å", "log10_prefactor": 12.9}, {"step": "SiH3* → SiH2* + H*", "times": "4/3", "note": "Its lowest proposed path had no saddle. Any further barrier is the height of a pose on that path over the lowest one.", "rev-vdW-DF2": [-0.42, 9.0, 9.4, 9.7], "r²SCAN+rVV10": [-0.56, 0.19, 9.8, 10.0, 10.2], "optB88-vdW": [-0.34, 7.6, 8.3, 8.7], "RPBE": [0.48, 6.6, 7.5, 8.0], "log10_prefactor": 11.7}, {"step": "SiH2* → SiH* + H*", "times": "4/3", "rev-vdW-DF2": [-0.21, 0.56, 7.1, 8.1, 8.8], "r²SCAN+rVV10": [-0.27, 0.63, 6.3, 7.4, 8.2], "optB88-vdW": [-0.2, 0.6, 6.6, 7.7, 8.4], "RPBE": [-0.22, 0.63, 6.4, 7.5, 8.2], "bonds_at_the_saddle": "Si–H 2.01 Å", "log10_prefactor": 13.0}, {"step": "SiH* → Si* + H*", "times": "2", "rev-vdW-DF2": [-0.42, 0.31, 10.1, 10.7, 11.0], "r²SCAN+rVV10": [0.47, 8.4, 9.3, 9.8], "optB88-vdW": [-0.35, 0.35, 9.7, 10.3, 10.7], "RPBE": [-0.48, 0.28, 10.4, 10.9, 11.2], "bonds_at_the_saddle": "Si–H 2.09 Å", "log10_prefactor": 13.4}, {"step": "H* + N* → NH*", "times": "2", "rev-vdW-DF2": [0.13, 1.4, -1.2, 1.3, 3.1], "r²SCAN+rVV10": [0.16, 1.52, -2.4, 0.3, 2.2], "optB88-vdW": [0.17, 1.48, -2.1, 0.6, 2.5], "RPBE": [0.17, 1.45, -1.7, 0.9, 2.7], "bonds_at_the_saddle": "N–H 1.55 Å", "log10_prefactor": 13.6}, {"step": "NH* + H* → NH2*", "times": "2", "rev-vdW-DF2": [0.08, 1.77, -4.8, -1.7, 0.6], "r²SCAN+rVV10": [0.07, 1.8, -5.1, -1.9, 0.4], "optB88-vdW": [0.11, 1.87, -5.8, -2.5, -0.1], "RPBE": [-0.16, 1.79, -5.0, -1.8, 0.5], "bonds_at_the_saddle": "N–H 1.54 Å", "log10_prefactor": 13.9}, {"step": "NH2* + H* → NH3*", "times": "2", "rev-vdW-DF2": [0.67, 1.52, -3.4, -0.7, 1.2], "r²SCAN+rVV10": [0.73, 1.65, -4.8, -1.8, 0.3], "optB88-vdW": [0.76, 1.61, -4.4, -1.5, 0.6], "RPBE": [0.68, 1.61, -4.4, -1.5, 0.5], "bonds_at_the_saddle": "N–H 1.47 Å", "log10_prefactor": 12.7}, {"step": "NH3* → NH3(g)", "times": "2", "rev-vdW-DF2": [0.97, 0.97, 6.3, 7.8, 8.9], "r²SCAN+rVV10": [1.13, 1.13, 4.5, 6.4, 7.7], "optB88-vdW": [0.94, 0.94, 6.6, 8.1, 9.2], "RPBE": [0.61, 0.61, 10.1, 11.0, 11.6], "log10_prefactor": 16.3}]}]}, "competing_reactions": {"fastest_steps_of_each_reactant_and_ligand": {"W((CH3)3CN)2(N(CH3)2)2*": [{"step": "W((CH3)3CN)2(N(CH3)2)2* → W((CH3)3CN)2(N(CH3)2)* + N(CH3)2*", "values": "as above"}, {"step": "W((CH3)3CN)2(N(CH3)2)2* → W((CH3)3CN)2(CH3NCH2)(N(CH3)2)* + H*", "rev-vdW-DF2": [-0.06, 1.73, -3.4, -0.5, 1.6], "r²SCAN+rVV10": [-0.12, 1.91, -5.3, -2.0, 0.3], "optB88-vdW": [-0.01, 1.78, -3.9, -0.9, 1.2], "RPBE": [0.02, 1.92, -5.5, -2.2, 0.1], "bonds_at_the_saddle": "C–H 1.80 Å", "log10_prefactor": 14.7}, {"step": "W((CH3)3CN)2(N(CH3)2)2* → W(CH3C(CH2)(CH3)N)((CH3)3CN)(N(CH3)2)2* + H*", "rev-vdW-DF2": [-0.57, 1.73, -3.8, -0.9, 1.2], "r²SCAN+rVV10": [-0.66, 1.73, -3.8, -0.9, 1.2], "optB88-vdW": [-0.57, 1.84, -4.9, -1.8, 0.4], "RPBE": [-0.19, 1.96, -6.3, -2.9, -0.6], "bonds_at_the_saddle": "C–H 1.52 Å", "log10_prefactor": 14.3}, {"step": "W((CH3)3CN)2(N(CH3)2)2* → W((CH3)3CN)2(N(CH3)2)2(g)", "rev-vdW-DF2": [3.12, 3.12, -8.7, -3.2, 0.7], "r²SCAN+rVV10": [3.61, 3.61, -14.0, -7.5, -3.0], "optB88-vdW": [3.26, 3.26, -10.3, -4.4, -0.4], "RPBE": [0.03, 0.03, 13.0, 13.1, 13.1], "log10_prefactor": 24.3}], "Si3H8*": [{"step": "Si3H8* → Si3H8(g)", "rev-vdW-DF2": [0.54, 0.54, 11.2, 12.0, 12.6], "r²SCAN+rVV10": [0.52, 0.52, 11.4, 12.2, 12.7], "optB88-vdW": [0.64, 0.64, 10.2, 11.2, 11.8], "RPBE": [-0.28, 0.0, 13.0, 13.1, 13.1], "log10_prefactor": 16.8}, {"step": "Si3H8* → SiH3SiHSiH3* + H*", "values": "as above"}, {"step": "Si3H8* → SiH3SiH2SiH2* + H*", "rev-vdW-DF2": [-1.26, 9.6, 9.9, 10.2], "r²SCAN+rVV10": [-1.45, 0.27, 9.5, 9.8, 10.1], "optB88-vdW": [-1.23, 0.35, 8.6, 9.1, 9.5], "RPBE": [-1.23, 0.42, 7.9, 8.5, 8.9], "bonds_at_the_saddle": "Si–H 1.63 Å", "log10_prefactor": 12.2}], "(CH3)3CN*": [{"step": "(CH3)3CN* → CH3C(CH3)CH3* + N*", "values": "as above"}, {"step": "(CH3)3CN* → CH3C(CH2)(CH3)N* + H*", "rev-vdW-DF2": [-0.52, 1.68, -3.1, -0.3, 1.8], "r²SCAN+rVV10": [-0.66, 1.56, -1.8, 0.8, 2.7], "optB88-vdW": [-0.52, 1.67, -3.0, -0.2, 1.8], "RPBE": [-0.52, 1.69, -3.1, -0.3, 1.7], "bonds_at_the_saddle": "C–H 1.95 Å", "log10_prefactor": 14.6}], "N(CH3)2*": [{"step": "N(CH3)2* → CH3NCH2* + H*", "values": "as above"}]}, "the_precursor_alone": {"about": "One dose and purge of the precursor on the clean face at 400 °C, in rev-vdW-DF2's simulation.", "gases_given_off_less_taken_up_per_nm2": {"CH3C(CH2)CH3(g)": 5.7, "CH3NCH2(g)": 5.6, "H2(g)": 5.5, "W((CH3)3CN)2(N(CH3)2)2(g)": -2.8, "HN(CH3)2(g)": 0.027, "CH3CH(CH3)CH3(g)": 0.0069, "HCN(g)": 0.0066}, "left_on_each_nm2": {"N*": 5.7, "H*": 0.27}, "one_of_its_routes": "W((CH3)3CN)2(N(CH3)2)2(g) → W(s) + 2 CH3C(CH2)CH3(g) + 2 CH3NCH2(g) + 2 H2(g) + 2 N*", "steps": [{"step": "W((CH3)3CN)2(N(CH3)2)2(g) → W((CH3)3CN)2(N(CH3)2)2*", "values": "as above"}, {"step": "W((CH3)3CN)2(N(CH3)2)2* → W((CH3)3CN)2(N(CH3)2)* + N(CH3)2*", "values": "as above"}, {"step": "W((CH3)3CN)2(N(CH3)2)* → W((CH3)3CN)2* + N(CH3)2*", "values": "as above"}, {"step": "W((CH3)3CN)2* → W(CH3C(CH2)(CH3)N)((CH3)3CN)* + H*", "values": "as above"}, {"step": "W(CH3C(CH2)(CH3)N)((CH3)3CN)* → W((CH3)3CN)* + CH3C(CH2)(CH3)N*", "values": "as above"}, {"step": "W((CH3)3CN)* → W* + (CH3)3CN*", "values": "as above"}, {"step": "CH3C(CH2)(CH3)N* → CH3C(CH2)CH3* + N*", "values": "as above"}, {"step": "(CH3)3CN* → CH3C(CH3)CH3* + N*", "values": "as above"}, {"step": "CH3C(CH3)CH3* → CH3C(CH2)CH3* + H*", "values": "as above"}, {"step": "CH3C(CH2)CH3* → CH3C(CH2)CH3(g)", "times": "2", "values": "as above"}, {"step": "N(CH3)2* → CH3NCH2* + H*", "times": "2", "values": "as above"}, {"step": "CH3NCH2* → CH3NCH2(g)", "times": "2", "values": "as above"}, {"step": "2 H* → H2*", "times": "2", "values": "as above"}, {"step": "H2* → H2(g)", "times": "2", "values": "as above"}, {"step": "W* → W(s)", "values": "as above"}]}, "by_thermodynamics": {"about": "Each reactant's most favourable overall reaction by itself or with the film, whatever its rate, among the calculated solids and this network's gases, by rev-vdW-DF2's free energy at 300 °C.", "W((CH3)3CN)2(N(CH3)2)2": {"reaction": "14/3 WSi2(s) + W((CH3)3CN)2(N(CH3)2)2(g) → Si3N4(s) + 19/3 SiC(s) + 17/3 WC(s) + 15 H2(g)", "electronic energy, and free energy at 200, 300 and 400 °C with each gas at 1 bar, in eV": {"rev-vdW-DF2": [-4.78, -15.0, -16.43, -17.9], "r²SCAN+rVV10": [-4.77, -14.98, -16.42, -17.88], "optB88-vdW": [-6.27, -16.49, -17.93, -19.39], "RPBE": [0.55, -9.67, -11.1, -12.57]}, "agreement": "The functionals agree on the sign at 300 °C, where they differ by up to 6.83 eV, or 44% of its mean size."}, "Si3H8": {"reaction": "Si3H8(g) → 3 Si(s) + 4 H2(g)", "electronic energy, and free energy at 200, 300 and 400 °C with each gas at 1 bar, in eV": {"rev-vdW-DF2": [-0.87, -2.29, -2.55, -2.82], "r²SCAN+rVV10": [-0.72, -2.15, -2.41, -2.68], "optB88-vdW": [-0.78, -2.2, -2.47, -2.74], "RPBE": [-0.21, -1.63, -1.89, -2.16]}, "agreement": "The functionals agree on the sign at 300 °C, where they differ by up to 0.66 eV, or 28% of its mean size."}}, "decomposition_in_the_gas": {"method": "Single points in Gaussian bases in our DFT code, on PBE0-D3(BJ) structures, for the single steps that a search with the learned potential OrbMol-v2 found likeliest. Saddles have transition-state theory's rates, and bonds that break without one a ceiling, from rejoining at every collision. The rates are for 10 Pa of the vapour in 100 Pa of N2, and are forward ones alone, so less is lost where the products rejoin. Surfaces, chains and routes of several steps aren't counted, and can be far faster. Against 5 measured rates of silanes' and aluminium alkyls' eliminations at high pressure, the rates were off by a mean factor of 18.1 in ωB97M-V, 19.8 in PBE0-D3(BJ) and 86.0 in r²SCAN-D4. As free-energy barriers, in ωB97M-V, 8 differences between them of over 0.2 eV (0.68 on average) were 29% off, and 100% had the right sign. So ωB97M-V missed our pass mark (tenfold, with differences under 50% off and 85% right in sign). No transition metal's rate was checked, nor the slowing at low pressure. These rates aren't in the simulation.", "W((CH3)3CN)2(N(CH3)2)2": {"fastest_at_400_°C": "W((CH3)3CN)2(N(CH3)2)2 → W((CH3)3CN)2(CH3NCH2) + HN(CH3)2", "log10 of the calculated channels' forward rate per second at 200, 300 and 400 °C": {"ωB97M-V": [-10.3, -5.3, -1.9], "PBE0-D3(BJ)": [-10.3, -5.1, -1.4], "r²SCAN-D4": [-8.5, -3.5, -0.1], "ωB97M(2)": [-10.2, -5.3, -1.8]}}, "Si3H8": {"fastest_at_400_°C": "Si3H8 → SiH3SiH + SiH4", "log10 of a ceiling on the calculated channels' forward rate per second at 200, 300 and 400 °C": {"ωB97M-V": [-6.4, -2.3, 0.6], "PBE0-D3(BJ)": [-8.8, -4.2, -1.2], "r²SCAN-D4": [-8.9, -4.2, -1.1], "ωB97M(2)": [-6.9, -2.7, 0.2], "CCSD(T)": [-7.0, -2.7, 0.2]}}}}, "simulated_growth": {"about": "Simulated every 25 °C. Growth is the metal's atoms a nm² in the last cycle, and counts from 0.15. It's unlimited, as in chemical vapour deposition, if it's over 30 or if a dose of the precursor by itself still deposits over a quarter as much after 200 to 1,900 s of it, on the shared steps, which lack any traps or routes that this cycle's add. That deposit may then still be changing, by tenfold or more. What one reactant deposits otherwise is named at about that share, and etching is a net loss of the metal. Such rates assume an endless supply of gas. Self-limited growth needn't be saturated, since the cycle may clear the residues that stop a reactant by itself. A window is where growth is self-limited, the metal's share of the deposit is within 9 at.% of the film's, the precursor doesn't go on depositing with its residues, and no foreign solid is named. One is named only if it's favoured at the end of every dose (in unlimited growth, of the precursor's), among the elements and the incomplete set of compounds, nearly all binary, that were calculated. The face also has to hold over one atom a nm² of each of its foreign elements, even if only in whole ligands, so a solid may be favoured within a window too. Of several, the one that gains most for each of its atoms is named, though another may be more stable. All four functionals put every checked deposition from a halide, a carbonyl or RuO4 too far uphill, by about half of its enthalpy's mean size, so a lack of growth, or etching, may be false even where they agree.", "doubt": "Any metal from the precursor by itself grows at this compound face's rates, though it would soon cover the face, so such growth may be false. The precursor's carbon has no sink in the model's main runs, so any that stays shuts the face, and limits the growth by assumption. A lack of deposition by the precursor alone, or a window's upper end, is therefore no sign that it's stable. In the other limit, if its carbon can also become graphite with no barrier, which may be too easy, the precursor alone first goes on depositing at 600 °C in rev-vdW-DF2. Only bare C atoms and chains become graphite, so any other fragments can jam the face, and delay that by over 100 K. Near or below the simulated amounts of N* and Si*, DFT's layers rebuild the face or react, so their saturation is unsure, and a real face may go on reacting.", "rev-vdW-DF2": {"outcomes": {"50 to 575 °C": "no growth of WSi2, with solid Si3N4 favoured", "600 to 650 °C": "unlimited growth, with solid Si3N4 favoured; the precursor by itself deposits more if its residues can form W2N"}, "°C": [100, 150, 200, 250, 300, 350, 400], "W in a cycle": [0, 0, 0, 0.0094, 0, 0, 0], "Si in a cycle": [0, 0, 0, 0.019, 0, 0, 0], "W from the precursor alone, with no sink for its carbon": [0, 0, 0, 0.0052, 0.019, 0, 0], "W from the precursor alone, if its residues can form solids, and its carbon graphite, with no barrier": [0, 0, 0, 0.0052, 0.029, 0, 0], "still_changing_in_the_last_cycle": "275 to 300 °C", "C left in broken ligands by its first dose": [0.11, 0.72, 0.8, 6.4, 6.9, 4.9, 0.027], "at_400_°C_where_the_cycles_give_no_growth": {"left_on_each_nm2": {"Si*": 15, "N*": 8.2}, "most_limiting_step": "None was found within a few cycles, but making 2 N* → N2* ten times faster both ways helps later. Over the last 20 of 200 more cycles the mean growth is 0.0024 with that haste, and 0.00049 without. No other step was followed so long."}}, "r²SCAN+rVV10": {"outcomes": {"50 to 575 °C": "no growth of WSi2, with solid Si3N4 favoured", "600 to 650 °C": "unlimited growth, with solid Si3N4 favoured; the precursor by itself deposits more if its residues can form W2N"}, "°C": [100, 150, 200, 250, 300, 350, 400], "W in a cycle": [0, 0, 0, 0.005, 0.016, 0, 0], "Si in a cycle": [0, 0, 0, 0.01, 0.032, 0, 0], "W from the precursor alone, with no sink for its carbon": [0, 0, 0, 0, 0.029, 0.028, 0], "W from the precursor alone, if its residues can form solids, and its carbon graphite, with no barrier": [0, 0, 0, 0, 0.02, 0.0053, 0], "still_changing_in_the_last_cycle": "275 to 325 °C", "earlier_cycles_that_did_grow_where_the_last_doesn't,_if_ten_or_more": {"350 °C": 12}, "C left in broken ligands by its first dose": [0.05, 1.0, 0.81, 5.4, 6.9, 6.6, 2.4], "at_400_°C_where_the_cycles_give_no_growth": {"left_on_each_nm2": {"Si*": 15, "N*": 9.8, "H*": 0.12}, "most_limiting_step": "None was found within a few cycles, but making 2 N* → N2* ten times faster both ways helps later. Over the last 20 of 200 more cycles the mean growth is 0.00066 with that haste, and 0.00017 without. No other step was followed so long."}}, "optB88-vdW": {"outcomes": {"50 to 575 °C": "no growth of WSi2, with solid Si3N4 favoured", "600 to 650 °C": "unlimited growth, with solid Si3N4 favoured; the precursor by itself deposits more if its residues can form W2N"}, "°C": [100, 150, 200, 250, 300, 350, 400], "W in a cycle": [0, 0, 0, 0.0078, 0.01, 0, 0], "Si in a cycle": [0, 0, 0, 0.015, 0.021, 0, 0], "W from the precursor alone, with no sink for its carbon": [0, 0, 0, 0.0052, 0.023, 0.0097, 0], "W from the precursor alone, if its residues can form solids, and its carbon graphite, with no barrier": [0, 0, 0, 0.0052, 0.028, 0.025, 0], "still_changing_in_the_last_cycle": "250 and 300 °C", "C left in broken ligands by its first dose": [0.33, 0.86, 0.14, 0.25, 3.8, 6.9, 1.9], "at_400_°C_where_the_cycles_give_no_growth": {"left_on_each_nm2": {"Si*": 15, "N*": 8.9}, "most_limiting_step": "None was found within a few cycles, but making 2 N* → N2* ten times faster both ways helps later. Over the last 20 of 200 more cycles the mean growth is 0.001 with that haste, and 0.00038 without. No other step was followed so long."}}, "RPBE": {"outcomes": {"50 to 650 °C": "no growth of WSi2"}, "°C": [100, 150, 200, 250, 300, 350, 400], "W in a cycle": [0, 0, 0, 0, 0, 0, 0], "Si in a cycle": [0, 0, 0, 0, 0, 0, 0], "W from the precursor alone, with no sink for its carbon": [0, 0, 0, 0, 0, 0, 0], "W from the precursor alone, if its residues can form solids, and its carbon graphite, with no barrier": [0, 0, 0, 0, 0, 0, 0], "C left in broken ligands by its first dose": [0, 0, 0, 0, 0, 0, 0], "at_400_°C_where_the_cycles_give_no_growth": {"left_on_each_nm2": {"Si*": 1.7, "H*": 0.077}, "most_limiting_step": "W((CH3)3CN)2(N(CH3)2)2* → W((CH3)3CN)2(N(CH3)2)* + N(CH3)2*, in the dose and purge of W((CH3)3CN)2(N(CH3)2)2. Its barrier on the bare face is 0.21 eV. Made ten times faster both ways, it raises the growth a few cycles later from 9.2e-08 to 2.2e-07, the most of 25 tried that pile up no residue. Over the last 20 of 200 more cycles the mean growth is 6.7e-07 with that haste, and 9.8e-08 without."}}, "rev-vdW-DF2, if every adsorbate crowds every other": {"50 to 550 °C": "no growth of WSi2, with solid Si3N4 favoured", "575 °C": "no growth of WSi2", "600 to 650 °C": "no growth of WSi2; the precursor by itself deposits more if its residues can form W2N"}}, "one_simulated_cycle": {"about": "Cycle 100 of rev-vdW-DF2's simulation at 400 °C, on each nm². Only the largest amounts are given.", "doses": [{"dose": "W((CH3)3CN)2(N(CH3)2)2", "gases_given_off_less_taken_up": {}, "left_after_its_purge": {"Si*": 15, "N*": 8.2}, "change_in_solids": {}}, {"dose": "Si3H8", "gases_given_off_less_taken_up": {}, "left_after_its_purge": {"Si*": 15, "N*": 8.2}, "change_in_solids": {}}]}, "simulated_window_up_to_400_°C": {"rev-vdW-DF2": "none", "r²SCAN+rVV10": "none", "optB88-vdW": "none", "RPBE": "none", "agreement": "No functional has one.", "rev-vdW-DF2, if every adsorbate crowds every other": "none", "rev-vdW-DF2, if the steps whose tops weren't found have no barrier": "none"}}